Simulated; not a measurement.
{"formula": "Ba3Ge2Bi", "space_group": "Pmc2_1", "property": "band gap", "method": {"name": "HSE06, without phonons or spin–orbit coupling, but for the values that name the coupling", "program": "dft", "known_error": "In our tests HSE06 closed several narrow gaps, of up to 0.3 eV, and an optical one of 0.75 eV. A zero can also be false where the real crystal has a lower symmetry."}, "values": {"band_gap_eV": 0.0, "band_gap_with_spin_orbit_eV": 0.0}, "structure": {"cell": {"a": 4.173, "b": 11.406, "c": 9.517}, "sites": [["Ba", "2a", 0, 0.1128, 0], ["Ba", "2a", 0, 0.2733, 0.4239], ["Ba", "2b", 0.5, 0.4076, 0.8079], ["Ge", "2a", 0, 0.4391, 0.089], ["Ge", "2b", 0.5, 0.3179, 0.1544], ["Bi", "2b", 0.5, 0.1124, 0.6782]], "relaxed_in": "r²SCAN", "starting_structure": "a calculated one from the Alexandria database"}, "ground_state": {"method": "r²SCAN", "program": "dft", "energy_above_hull_meV_per_atom": 66, "band_gap_eV": 0.0, "band_gap_with_spin_orbit_eV": 0.0, "magnetic_order": "none"}, "notes_on_the_results": {"notes": ["When HSE06 is made self-consistent with spin–orbit coupling, there is still no gap."]}, "run_times": {"this_property": ["HSE06 single point with band energies (12 atoms, 63 k-points, bands at 10 k-points): 37 s on 32 vCPUs (AMD EPYC).", "r²SCAN+SOC single point with band energies (12 atoms, 72 k-points, with a search for the band edges over many further k-points): 55 s on 16 vCPUs (AMD EPYC).", "HSE06+SOC single point with band energies (12 atoms, 63 k-points, bands at 4 k-points): 8.9 min on 16 vCPUs (AMD EPYC).", "Together these used 2.9 vCPU-hours."]}}